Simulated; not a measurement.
{"formula": "Sr3MgGa3", "space_group": "Cmcm", "property": "electric field gradients and quadrupole couplings", "method": {"name": "r²SCAN", "program": "dft", "known_error": "These runs use the DFT code's usual PAW data, as the ground state did."}, "notes": ["The gradients are for atoms at rest. Vzz is the tensor's principal value of largest size. A coupling is the size of eQVzz/h, for the isotope's tabulated quadrupole moment Q (Stone, IAEA, INDC(NDS)-0833, 2021). A site's number counts its element's sites in the structure's order.", "The gradients are those of the magnetic state, whose order, uneven filling of the orbitals or slight distortion can give a site a gradient or an asymmetry that the structure's symmetry forbids. Where it makes a site's atoms differ, the largest is given. An NQR line leaves out the hyperfine field of that order, which would split it."], "caution": "Some of these results are doubtful; see the notes after them.", "structure": {"cell": {"a": 4.72, "b": 11.716, "c": 14.991}, "sites": [["Sr", "4c", 0, 0.0038, 0.25], ["Sr", "8f", 0, 0.2816, 0.6057], ["Mg", "4a", 0, 0, 0], ["Ga", "4c", 0, 0.3048, 0.25], ["Ga", "8f", 0, 0.4235, 0.0954]], "relaxed_in": "r²SCAN", "starting_structure": "a calculated one from the Alexandria database"}, "values": {"sites": {"Sr1": {"Vzz_1e21_V_per_m2": 1.86, "asymmetry": 0.09, "isotope": "87Sr", "quadrupole_coupling_size_MHz": 13.7, "highest_NQR_line_MHz": 2.28}, "Sr2": {"Vzz_1e21_V_per_m2": -3.61, "asymmetry": 0.73, "isotope": "87Sr", "quadrupole_coupling_size_MHz": 26.7, "highest_NQR_line_MHz": 4.24}, "Mg": {"Vzz_1e21_V_per_m2": 1.83, "asymmetry": 0.03, "isotope": "25Mg", "quadrupole_coupling_size_MHz": 8.78, "highest_NQR_line_MHz": 2.63}, "Ga1": {"Vzz_1e21_V_per_m2": -4.76, "asymmetry": 0.14, "Vzz_axis": "along a", "isotope": "69Ga", "quadrupole_coupling_size_MHz": 19.7, "highest_NQR_line_MHz": 9.88}, "Ga2": {"Vzz_1e21_V_per_m2": 3.8, "asymmetry": 0.33, "Vzz_axis": "towards a neighbouring Ga", "isotope": "69Ga", "quadrupole_coupling_size_MHz": 15.7, "highest_NQR_line_MHz": 8.0}}}, "ground_state": {"method": "r²SCAN", "program": "dft", "energy_above_hull_meV_per_atom": 73, "magnetic_order": "ferrimagnetic", "kind_of_order_is_decided_in_this_method": false}, "notes_on_the_results": {"notes": ["By Löwdin's projections in the DFT code, Ga1's p orbital along the axis of Vzz holds 0.90 electrons, and the two across it 0.73 each on average; Ga2's p orbital along the axis of Vzz holds 0.72 electrons, and the two across it 0.95 each on average. These counts move charge from anions to cations, so they compare only between sites with like neighbours, and to about 0.03 electron. In our tests such counts followed large changes of a gradient, but not always those of about 10%.", "At Sr1, Sr2 and Mg, a coarser mesh of k-points may change the gradient by up to a quarter, or by 0.04 × 10²¹ V/m² where it is small.", "The remaining notes are on the crystal's structure and ground state.", "DFT often gives a metal weak moments that the real one lacks, so this one's may not be real."]}, "run_times": {"this_property": ["r²SCAN single point with electric field gradients (14 atoms, 480 k-points, spin-polarised): 57 s on 16 vCPUs (Intel Xeon).", "r²SCAN single point with electric field gradients on a coarser k-mesh as a check (14 atoms, 288 k-points, spin-polarised): 55 s on 16 vCPUs (Intel Xeon).", "r²SCAN single point, 2 runs (14 atoms, 288 k-points, spin-polarised): 99 s to 1.9 min each on 16 vCPUs (AMD EPYC).", "Together these used 86 vCPU-minutes."]}}